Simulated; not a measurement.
{"series": "W through openings in monolayer 1H-NbS₂", "what_changes": "the opening", "about": "These values are gathered from the members' own records, and the series may have further members that aren't given here. A pair of members is compared in the methods that have both. The methods disagree on it if two put it in opposite orders, each by more than any stated margin, and it's otherwise too close to tell if one is within that margin. Signs are counted likewise. A percentage is null where the mean size is within the margin. Agreement between methods doesn't show that they're right.", "quantities": [{"quantity": "the barrier for one neutral atom to pass through, from where it lands on the upper face (0 where it falls into the opening; a low one can hide a deep trap, as it leaves out the energy to get away), in eV", "methods_and_checks": ["Plane-wave PAW DFT in our DFT code, on a neutral, free-standing sheet. r²SCAN+rVV10 (in TaS₂ and NbS₂, rev-vdW-DF2) relaxed the minima and paths, which the learned potential PET-MAD-S 1.6 proposed, and the other functionals are single points at its structures. The barriers are unchecked, as we found no measured one for a metal's passage through a known opening. Against related measurements, mostly on supported sheets or bulk crystals, r²SCAN+rVV10 missed two of our marks. Taking a top under the free atom's energy plus 0.3 eV as passable, it gave 4 of 5 reported outcomes (3 of them inferred with DFT's help), but not the only one that was blocked, Au at bilayer silica. For K on graphene it gave a binding 46% (0.46 eV) stronger, and a height just over 7% lower, than those on graphite, against marks of 25% and 7%. It met our marks on 6 bond lengths in graphene's holes (1.2% off on average; 4 are EXAFS fits of N-doped carbon powders) and on adatoms' sites and magnetism (5 of 6 right, but not Co's site). The search can miss a lower path or minimum. A second one, with other random starts and twice the effort, moved 5 of 58 random cases' barriers by over 0.1 eV: one down by 0.4 eV (53%), and four up by 8 to 14%. Another learned potential led DFT to a barrier over 0.1 eV lower in 2 of 27 (by 4 to 5%), and to such a deeper minimum in 1 of 28 (by 7% of its binding). Cells about twice as large moved 10 barriers by 0.05 eV on average (1.5% of their mean, but 45% of the smallest), and their binding energies by up to 7%, though the cases that depend most on the k-mesh weren't among them. In 4 cases VASP, on the same structures, differed by up to 0.02 eV in the barrier (at most 8%) and up to 0.13 eV in the binding energy (29% of that one)."], "members": [{"member": "no defect", "rev-vdW-DF2": 2.35, "r²SCAN+rVV10": 2.62, "RPBE": 2.42}, {"member": "one S vacancy in the upper face", "note": "A trap lies on the path, out of which the atom has to climb about 1.5 eV in rev-vdW-DF2, more than the barrier from above. On the way from below the atom meets a trap, out of which it has to climb about 1.5 eV in rev-vdW-DF2, more than the barrier from that side.", "rev-vdW-DF2": 1.17, "r²SCAN+rVV10": 1.23, "RPBE": 1.01}, {"member": "two S vacancies, one in each face and as close as they can be", "rev-vdW-DF2": 2.15, "r²SCAN+rVV10": 2.41, "RPBE": 2.15}], "agreement": {"margin": 0.1, "all methods": {"on_each_member's_sign": {"agree": 3, "disagree": 0}, "on_each_pair's_order": {"agree": 3, "disagree": 0}}, "r²SCAN+rVV10 against rev-vdW-DF2": {"on_each_member's_sign": {"agree": 3, "disagree": 0}, "on_each_pair's_order": {"agree": 3, "disagree": 0}, "mean_difference": 0.197, "mean_absolute_difference_as_percent_of_the_mean_size": 10.4, "mean_absolute_difference_in_changes_between_members_as_percent_of_their_mean_size": 17.8}, "RPBE against rev-vdW-DF2": {"on_each_member's_sign": {"agree": 3, "disagree": 0}, "on_each_pair's_order": {"agree": 3, "disagree": 0}, "mean_difference": -0.03, "mean_absolute_difference_as_percent_of_the_mean_size": 4.1, "mean_absolute_difference_in_changes_between_members_as_percent_of_their_mean_size": 19.5}}}, {"quantity": "the atom's binding energy in the deepest minimum that was found at the opening with the sheet's atoms in their places, from the free atom (positive where it binds), in eV", "methods_and_checks": ["Plane-wave PAW DFT in our DFT code, on a neutral, free-standing sheet. r²SCAN+rVV10 (in TaS₂ and NbS₂, rev-vdW-DF2) relaxed the minima and paths, which the learned potential PET-MAD-S 1.6 proposed, and the other functionals are single points at its structures. The barriers are unchecked, as we found no measured one for a metal's passage through a known opening. Against related measurements, mostly on supported sheets or bulk crystals, r²SCAN+rVV10 missed two of our marks. Taking a top under the free atom's energy plus 0.3 eV as passable, it gave 4 of 5 reported outcomes (3 of them inferred with DFT's help), but not the only one that was blocked, Au at bilayer silica. For K on graphene it gave a binding 46% (0.46 eV) stronger, and a height just over 7% lower, than those on graphite, against marks of 25% and 7%. It met our marks on 6 bond lengths in graphene's holes (1.2% off on average; 4 are EXAFS fits of N-doped carbon powders) and on adatoms' sites and magnetism (5 of 6 right, but not Co's site). The search can miss a lower path or minimum. A second one, with other random starts and twice the effort, moved 5 of 58 random cases' barriers by over 0.1 eV: one down by 0.4 eV (53%), and four up by 8 to 14%. Another learned potential led DFT to a barrier over 0.1 eV lower in 2 of 27 (by 4 to 5%), and to such a deeper minimum in 1 of 28 (by 7% of its binding). Cells about twice as large moved 10 barriers by 0.05 eV on average (1.5% of their mean, but 45% of the smallest), and their binding energies by up to 7%, though the cases that depend most on the k-mesh weren't among them. In 4 cases VASP, on the same structures, differed by up to 0.02 eV in the barrier (at most 8%) and up to 0.13 eV in the binding energy (29% of that one)."], "members": [{"member": "no defect", "rev-vdW-DF2": 7.39, "r²SCAN+rVV10": 6.37, "RPBE": 6.27}, {"member": "one S vacancy in the upper face", "note": "In rev-vdW-DF2 a minimum with an atom of the sheet out of its place lies 0.86 eV deeper.", "rev-vdW-DF2": 6.56, "r²SCAN+rVV10": 5.98, "RPBE": 5.38}, {"member": "two S vacancies, one in each face and as close as they can be", "rev-vdW-DF2": 7.2, "r²SCAN+rVV10": 6.65, "RPBE": 6.05}], "agreement": {"margin": 0.1, "all methods": {"on_each_member's_sign": {"agree": 3, "disagree": 0}, "on_each_pair's_order": {"agree": 2, "disagree": 1}}, "r²SCAN+rVV10 against rev-vdW-DF2": {"on_each_member's_sign": {"agree": 3, "disagree": 0}, "on_each_pair's_order": {"agree": 2, "disagree": 1}, "mean_difference": -0.717, "mean_absolute_difference_as_percent_of_the_mean_size": 10.2, "mean_absolute_difference_in_changes_between_members_as_percent_of_their_mean_size": 56.6}, "RPBE against rev-vdW-DF2": {"on_each_member's_sign": {"agree": 3, "disagree": 0}, "on_each_pair's_order": {"agree": 3, "disagree": 0}, "mean_difference": -1.15, "mean_absolute_difference_as_percent_of_the_mean_size": 16.3, "mean_absolute_difference_in_changes_between_members_as_percent_of_their_mean_size": 7.2}}}]}